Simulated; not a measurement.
{"material": "amorphous Hf₀.₈B₀.₂O₁.₉ on GaN", "family": "amorphous insulators on GaN and silicon carbide", "design": {"channel": "GaN", "host": "Hf", "guest": "B", "share": 0.2, "nitrogen": 0}, "what": "one cell of amorphous Hf₀.₈B₀.₂O₁.₉", "formula": "Hf32B8O76", "method": "Quenched from the melt with the learned potential PET-MAD, which also gave the vibrations, and relaxed with its cell in r²SCAN (our DFT code). The gap with vibrations is from one snapshot, so its difference from the gap at rest is noisy. A gap is at Γ. It passes over one filled level for every 20 anions, and up to as many empty ones that are spread over fewer than ten atoms. The optical permittivity is from r²SCAN in VASP.", "check_against_measurements": {"summary": "Barriers for holes were compared with 18 photoemission values from three groups, mostly of simple oxides on GaN. A change of insulator within one group's values was 0.63 eV off, against 1.03 eV for predicting no change, but among the metal oxides alone it was hardly better than predicting no change. Barriers for electrons failed the same check (1.6 eV off, no better than no change), and oxynitrides, the interface's own dipole and the other properties are unchecked.", "properties": {"barrier for holes": {"bar": "missed, with an error in a change of 0.63 eV, where 0.5 was allowed and predicting no change gives 1.03", "least_change_taken_as_resolved": "0.65 eV"}}, "failed": {"barrier for electrons": "an error in a change of 1.63 eV, against a bar of 0.50 and 1.60 for predicting no change"}}, "known_limit": "Against 12 measured cases on GaN and SiC, ten of this method's conduction edges were within about 0.8 eV, as often high as low. MgO's was about 3 eV too low, and that of an oxide of Al and Ti 1.5 eV too high. So a change in the barrier for electrons between insulators was no better than predicting none.", "caveats": ["By our own rule, a cell is partly crystallised if its cations' strongest Bragg peak is over half a perfect crystal's. Glassy ones have 0.15 to 0.4 of it, and some lie between.", "The hybrid's gaps of these glasses can miss those of real films by about 2 eV either way. Silica's is 9.9 eV against a measured 8.9 (Afanas'ev and Stesmans, 2000), and MgO's barriers on GaN are 2.3 eV for holes and 0.1 for electrons, against a measured 1.2 and 2.8 (Supardan and colleagues, 2019)."], "quench_ps": 13.8, "partly_crystallised": false, "density_g_cm3": 7.842, "optical_permittivity_zz": 3.807, "gap_ev": {"r2scan": 4.672, "hse06": 5.785, "dielectric_dependent_pbe0": 6.665, "dielectric_dependent_pbe0_with_vibrations": 6.414}, "cations": {"B": {"anions_around": 2.875, "median_bond_angstrom": 1.368}, "Hf": {"anions_around": 6.438, "median_bond_angstrom": 2.112}}, "largest_force_left_ev_angstrom": 0.028, "structure_from_learned_potential": {"lattice_angstrom": [[11.452, 0.0, 0.0], [0.0, 11.452, 0.0], [0.0, 0.0, 11.452]], "sites_fractional": [["O", 0.4595, 0.3099, 0.2647], ["Hf", 0.0751, 0.0405, 0.9143], ["O", 0.4243, 0.6609, 0.1677], ["Hf", 0.3823, 0.9492, 0.8645], ["Hf", 0.959, 0.936, 0.1639], ["O", 0.2751, 0.7974, 0.2423], ["O", 0.7632, 0.014, 0.388], ["Hf", 0.9191, 0.7586, 0.7938], ["B", 0.3092, 0.5298, 0.8705], ["O", 0.9942, 0.489, 0.3917], ["O", 0.5881, 0.4306, 0.1494], ["O", 0.4504, 0.8384, 0.5307], ["O", 0.2136, 0.4376, 0.4757], ["O", 0.4046, 0.5462, 0.9409], ["Hf", 0.2652, 0.9486, 0.1281], ["O", 0.0342, 0.9735, 0.4824], ["O", 0.8349, 0.3186, 0.2669], ["Hf", 0.4576, 0.2466, 0.4318], ["O", 0.6072, 0.8285, 0.029], ["O", 0.0346, 0.2429, 0.4743], ["O", 0.6287, 0.2045, 0.3655], ["Hf", 0.6044, 0.4794, 0.5618], ["O", 0.5061, 0.9455, 0.7279], ["Hf", 0.0993, 0.9247, 0.6565], ["O", 0.0353, 0.0839, 0.7284], ["O", 0.4777, 0.4321, 0.6833], ["Hf", 0.9998, 0.584, 0.556], ["B", 0.344, 0.6992, 0.2483], ["O", 0.4956, 0.3114, 0.8845], ["Hf", 0.8317, 0.4739, 0.8048], ["O", 0.2369, 0.6234, 0.842], ["B", 0.6918, 0.9346, 0.3275], ["Hf", 0.4732, 0.7163, 0.9966], ["O", 0.9622, 0.744, 0.08], ["O", 0.8537, 0.6294, 0.9116], ["Hf", 0.9958, 0.2444, 0.6491], ["O", 0.5573, 0.1684, 0.1105], ["O", 0.3283, 0.6261, 0.3411], ["O", 0.1097, 0.2303, 0.903], ["O", 0.0938, 0.6024, 0.1831], ["Hf", 0.2856, 0.2737, 0.206], ["O", 0.9019, 0.61, 0.7002], ["Hf", 0.8676, 0.8799, 0.4767], ["O", 0.7184, 0.8215, 0.3694], ["Hf", 0.6886, 0.1262, 0.5249], ["O", 0.2273, 0.8815, 0.5288], ["Hf", 0.5727, 0.4425, 0.9746], ["Hf", 0.3043, 0.4539, 0.6212], ["O", 0.7123, 0.4366, 0.6949], ["O", 0.3204, 0.2888, 0.0385], ["O", 0.2655, 0.936, 0.7374], ["O", 0.4501, 0.4305, 0.4523], ["Hf", 0.4575, 0.4968, 0.284], ["Hf", 0.6586, 0.2714, 0.2133], ["O", 0.9721, 0.3305, 0.0228], ["O", 0.9494, 0.4146, 0.6007], ["O", 0.3454, 0.8448, 0.0146], ["O", 0.5791, 0.5913, 0.3655], ["O", 0.9615, 0.0849, 0.0346], ["Hf", 0.2903, 0.2519, 0.8816], ["O", 0.11, 0.7331, 0.7095], ["O", 0.954, 0.3329, 0.8139], ["O", 0.4818, 0.029, 0.9974], ["O", 0.1118, 0.2411, 0.2288], ["O", 0.7513, 0.968, 0.598], ["O", 0.5918, 0.2882, 0.5549], ["O", 0.6489, 0.1408, 0.7046], ["O", 0.7704, 0.644, 0.1885], ["O", 0.1752, 0.2759, 0.6719], ["Hf", 0.4749, 0.7289, 0.6578], ["Hf", 0.8833, 0.359, 0.4354], ["Hf", 0.1659, 0.5285, 0.3435], ["O", 0.2805, 0.4441, 0.2332], ["O", 0.0304, 0.8905, 0.8429], ["O", 0.359, 0.2652, 0.5936], ["O", 0.768, 0.1539, 0.135], ["O", 0.4448, 0.77, 0.8323], ["O", 0.2498, 0.0533, 0.9505], ["B", 0.2511, 0.2093, 0.6086], ["Hf", 0.9372, 0.2174, 0.1553], ["Hf", 0.3767, 0.9781, 0.5881], ["Hf", 0.7422, 0.6431, 0.3561], ["O", 0.3868, 0.1395, 0.7798], ["O", 0.8347, 0.2195, 0.5521], ["O", 0.9795, 0.8423, 0.3129], ["O", 0.493, 0.0855, 0.511], ["O", 0.6134, 0.6459, 0.6117], ["O", 0.731, 0.4096, 0.9315], ["O", 0.7148, 0.0432, 0.9097], ["O", 0.9721, 0.0793, 0.2679], ["O", 0.364, 0.0974, 0.1574], ["O", 0.2894, 0.1969, 0.3694], ["O", 0.1069, 0.9255, 0.0695], ["Hf", 0.1468, 0.8381, 0.3841], ["B", 0.0111, 0.3012, 0.9172], ["B", 0.1684, 0.6346, 0.7413], ["Hf", 0.7584, 0.7216, 0.0356], ["O", 0.3541, 0.6184, 0.6215], ["O", 0.6199, 0.9618, 0.2413], ["O", 0.6188, 0.6152, 0.9801], ["O", 0.765, 0.8259, 0.8201], ["O", 0.1907, 0.986, 0.2893], ["O", 0.8059, 0.8953, 0.0964], ["O", 0.1438, 0.5382, 0.6734], ["Hf", 0.68, 0.9707, 0.7615], ["B", 0.0256, 0.6698, 0.1313], ["O", 0.7534, 0.4757, 0.4467], ["O", 0.9389, 0.8452, 0.6357], ["B", 0.4602, 0.106, 0.0865], ["Hf", 0.6659, 0.008, 0.0693], ["Hf", 0.5163, 0.2567, 0.7202], ["Hf", 0.1191, 0.1256, 0.3783], ["O", 0.2269, 0.1021, 0.563], ["O", 0.2844, 0.4218, 0.8201], ["O", 0.1181, 0.6729, 0.4422], ["O", 0.8732, 0.6952, 0.4733]]}, "structure_after_r2scan": {"lattice_angstrom": [[11.211, -0.066, -0.236], [-0.066, 11.506, 0.119], [-0.236, 0.119, 11.521]], "sites_fractional": [["O", 0.457, 0.3127, 0.2641], ["Hf", 0.0845, 0.0464, 0.9125], ["O", 0.4125, 0.6577, 0.1648], ["Hf", 0.4046, 0.9559, 0.8664], ["Hf", 0.9639, 0.941, 0.1581], ["O", 0.2777, 0.7979, 0.2458], ["O", 0.7599, 0.014, 0.392], ["Hf", 0.9317, 0.7584, 0.7986], ["B", 0.3071, 0.5224, 0.8738], ["O", 0.9879, 0.4925, 0.3838], ["O", 0.5907, 0.4296, 0.1479], ["O", 0.4424, 0.8304, 0.5201], ["O", 0.2175, 0.4404, 0.4781], ["O", 0.404, 0.5389, 0.9477], ["Hf", 0.2795, 0.9408, 0.1308], ["O", 0.0267, 0.9716, 0.4805], ["O", 0.8317, 0.3159, 0.2563], ["Hf", 0.4584, 0.2509, 0.4326], ["O", 0.6002, 0.816, 0.0491], ["O", 0.0324, 0.242, 0.4679], ["O", 0.6317, 0.2092, 0.3674], ["Hf", 0.6136, 0.4774, 0.567], ["O", 0.5109, 0.9325, 0.706], ["Hf", 0.1043, 0.9294, 0.6601], ["O", 0.0378, 0.0869, 0.7265], ["O", 0.4851, 0.4272, 0.6844], ["Hf", 0.9984, 0.583, 0.5561], ["B", 0.343, 0.697, 0.2503], ["O", 0.4974, 0.3125, 0.8872], ["Hf", 0.8398, 0.475, 0.8153], ["O", 0.2338, 0.6167, 0.8487], ["B", 0.6888, 0.9348, 0.3298], ["Hf", 0.4623, 0.7125, 0.9954], ["O", 0.9678, 0.7595, 0.0652], ["O", 0.8577, 0.6302, 0.9115], ["Hf", 0.9965, 0.2475, 0.6452], ["O", 0.5403, 0.1674, 0.1065], ["O", 0.3324, 0.6254, 0.3446], ["O", 0.1193, 0.2328, 0.9007], ["O", 0.0875, 0.6135, 0.1846], ["Hf", 0.2756, 0.2815, 0.2052], ["O", 0.9081, 0.6085, 0.7045], ["Hf", 0.8638, 0.8801, 0.4826], ["O", 0.72, 0.8214, 0.3622], ["Hf", 0.6881, 0.1219, 0.5256], ["O", 0.2204, 0.8808, 0.532], ["Hf", 0.5768, 0.4471, 0.976], ["Hf", 0.3048, 0.4498, 0.6295], ["O", 0.7212, 0.427, 0.7013], ["O", 0.3211, 0.2977, 0.0424], ["O", 0.28, 0.9397, 0.735], ["O", 0.4664, 0.4337, 0.4478], ["Hf", 0.4584, 0.4988, 0.28], ["Hf", 0.6517, 0.2679, 0.2102], ["O", 0.9806, 0.3335, 0.0144], ["O", 0.9536, 0.4141, 0.5897], ["O", 0.3317, 0.8363, 0.998], ["O", 0.5845, 0.6043, 0.3404], ["O", 0.959, 0.0892, 0.0219], ["Hf", 0.3091, 0.2473, 0.888], ["O", 0.1123, 0.7332, 0.7137], ["O", 0.9619, 0.3368, 0.8078], ["O", 0.4502, 0.9942, 0.0669], ["O", 0.101, 0.245, 0.2273], ["O", 0.7403, 0.9578, 0.5971], ["O", 0.5975, 0.2824, 0.5607], ["O", 0.6699, 0.1357, 0.7153], ["O", 0.7869, 0.6503, 0.1809], ["O", 0.1808, 0.276, 0.6649], ["Hf", 0.479, 0.7309, 0.656], ["Hf", 0.8818, 0.3579, 0.4252], ["Hf", 0.1636, 0.5312, 0.3457], ["O", 0.2737, 0.4501, 0.2341], ["O", 0.0466, 0.8937, 0.8419], ["O", 0.366, 0.2629, 0.5938], ["O", 0.7553, 0.1527, 0.1213], ["O", 0.4597, 0.773, 0.8317], ["O", 0.2658, 0.0644, 0.9391], ["B", 0.2554, 0.208, 0.6053], ["Hf", 0.9299, 0.2181, 0.1415], ["Hf", 0.378, 0.9721, 0.5795], ["Hf", 0.7509, 0.6448, 0.3449], ["O", 0.4087, 0.1368, 0.7828], ["O", 0.8361, 0.2183, 0.5489], ["O", 0.978, 0.8406, 0.304], ["O", 0.4952, 0.0846, 0.5055], ["O", 0.6157, 0.6432, 0.6114], ["O", 0.7364, 0.4087, 0.9369], ["O", 0.5941, 0.0075, 0.9071], ["O", 0.9639, 0.0805, 0.2581], ["O", 0.3427, 0.1095, 0.1776], ["O", 0.2834, 0.2063, 0.3721], ["O", 0.1163, 0.9416, 0.0672], ["Hf", 0.1446, 0.8373, 0.3825], ["B", 0.0218, 0.3032, 0.912], ["B", 0.1695, 0.6328, 0.7436], ["Hf", 0.7592, 0.7279, 0.0275], ["O", 0.3565, 0.6144, 0.6373], ["O", 0.608, 0.9657, 0.2473], ["O", 0.62, 0.6177, 0.9708], ["O", 0.7822, 0.842, 0.8455], ["O", 0.1865, 0.9846, 0.29], ["O", 0.8012, 0.9056, 0.0931], ["O", 0.1443, 0.5395, 0.6732], ["Hf", 0.6777, 0.9658, 0.7616], ["B", 0.0229, 0.6821, 0.126], ["O", 0.7513, 0.4757, 0.4431], ["O", 0.9356, 0.8491, 0.644], ["B", 0.4432, 0.1008, 0.118], ["Hf", 0.6466, 0.9979, 0.0798], ["Hf", 0.5328, 0.2552, 0.7264], ["Hf", 0.1151, 0.1257, 0.3753], ["O", 0.2263, 0.1015, 0.5616], ["O", 0.2851, 0.4181, 0.8195], ["O", 0.1195, 0.6712, 0.4435], ["O", 0.8739, 0.6977, 0.477]]}, "run_times": ["r²SCAN and HSE06 on the channel's crystal in our DFT code (4 atoms): 11 s on 16 vCPUs (Intel Xeon).", "melt, quench and vibrations of the glass with PET-MAD, 6 runs (116 atoms): 1,076 to 4,463 s each on 4 vCPUs (AMD EPYC, Intel Xeon).", "r²SCAN relaxation of the glass in our DFT code, 6 runs (116 atoms): 196 to 1,174 s each on 16 vCPUs (AMD EPYC, Intel Xeon).", "levels of the glass in our DFT code, once with HSE06 and twice with dielectric-dependent PBE0, 6 runs (116 atoms): 834 to 1,668 s each on 16 vCPUs (Intel Xeon).", "melt and quench of the insulator on the channel with PET-MAD, 10 runs (293 atoms): 822 to 1,838 s each on 16 vCPUs (AMD EPYC, Intel Xeon).", "r²SCAN relaxation of the stack in our DFT code, 10 runs (383 atoms): 527 to 938 s each on 16 vCPUs (AMD EPYC, Intel Xeon)."]}